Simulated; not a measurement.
{"step": "Al(CH3CH(CH2)CH3)(iPr-amd)* → Al(CH3CH(CH2)CH3)* + iPr-amd*", "abbreviations": {"CH3CH(CH2)CH3": "isobutyl, C4H9", "iPr-amd": "N,N'-diisopropylacetamidinate, C8H17N2"}, "face": "Ni₂Al₃(10-11)", "about": "Part of a network of reactions for the thermal atomic layer deposition of Ni2Al3 on itself. The slab was cut from the crystal at rev-vdW-DF2's lattice (a = 4.023, c = 4.895 Å), and is 8.5 Å thick, with its lowest 56% of atoms held and Al outermost. In rev-vdW-DF2 it had the lowest surface energy of 27 endings of 9 low-index faces that aren't polar, each in its smallest cell, at chemical potentials midway between those of the film's equilibria with its two neighbouring solids. In rev-vdW-DF2's tests of this slab with Cl, CO and an adatom, a finer k-mesh than the energies' moved an energy of adsorption by up to 0.01 eV (0.9%), a wider cell (where the site was the same) by 0.01 eV (0.9%), and more held layers by 0.04 eV (2.9%), where the percentages are of those energies' mean size.", "method": "Plane-wave PAW DFT in our DFT code. rev-vdW-DF2 made the structures and vibrations, from starts that learned potentials proposed, and r²SCAN+rVV10, optB88-vdW and RPBE are single points on those structures. optB88-vdW is close kin to rev-vdW-DF2, so their agreement shows little, and RPBE has no dispersion, so it binds large fragments too weakly. A star marks what is adsorbed. Each fragment is alone in its cell on a clean face, where a film that grows is crowded and rough. Energies are electronic, with no zero-point energy unless they say so. The slab is Al96Ni48, with its lowest 80 atoms held, in a cell of 1.93 nm² by 27.5 Å, with a dipole correction. Its k-mesh is 2×2 shifted for structures and 3×3 for energies, which are extrapolated from a Gaussian smearing of 0.2 eV. Each energy had a search for lower electronic states. rev-vdW-DF2's also tested for a magnet, and the other methods have spin only where it found one. Wavenumbers are with the slab held still, so by the reduced mass the stretch of a bond to one of its atoms is too low, by up to about half where that atom is much the lighter. Reactants and products are each at their lowest found, and apart, from runs that aren't among those timed here. Atoms count as bonded within 1.22 times the sum of their covalent radii plus 0.1 Å, and hollows of different stacking aren't told apart.", "search": "The learned potential PET-MAD began 64 scans, and refined the lowest, which it also tried at 24 other places. Another learned potential climbed from 32 copies of the lowest tops. DFT tried 2 of the lowest paths, and a lower one may exist. Moves between sites and conformers are taken to be faster than the step. One calculator jumped between all these structures, which is the likely cause of any warning on its trajectory's energy.", "known_errors": ["Against 15 barriers of small molecules on Ru, Rh, Ir and NiAl, derived from measurements (three are those of functionals that match molecular beams, one of them RPBE), the mean absolute error was 0.41 eV (46% of the mean size) in rev-vdW-DF2, 0.50 (55%) in r²SCAN+rVV10, 0.35 (39%) in optB88-vdW and 0.16 (18%) in RPBE. On average rev-vdW-DF2 put the 7 from the gas 0.56 eV (77%) too low, the 5 splittings on the surface 0.29 eV (31%) too low and the 3 recombinations 0.28 eV (22%) too high. In rev-vdW-DF2, 29 differences between them of over 0.2 eV (0.87 on average) were 58% off, and 86% had the right sign. So rev-vdW-DF2 missed our pass mark (0.2 eV and 25%, with differences under 50% off and 85% right in sign). RPBE met it. Trends between faces are barely tested. No measured case had a halogen, a precursor or a large ligand, or was on Mo or a silicide.", "In all 26 whole reactions that were checked against tabulated enthalpies (of metal halides, carbonyls and RuO₄), all four methods put the way from the gaseous precursor to the film too far uphill, by a mean 1.6 to 1.9 eV a molecule (47% to 57% of the mean size). Their spread doesn't show this error, and how it's shared among the steps is unknown.", "A random 162 steps were searched again on PET-MAD alone, about three times as hard and from another seed. In rev-vdW-DF2 its top was over 0.1 eV lower (about 14% of a typical barrier) in 24, and that much higher in 11. Only 10 of the lower ones were converged saddles that lead to the products, and those were at most 0.5 eV lower.", "As a test of the program alone, VASP made r²SCAN+rVV10 single points on the same structures for 1099 steps of smaller fragments without spin. Its barriers differed from our DFT code's by a mean 0.004 eV (0.6% of their mean size), and by at most 0.03."], "outcome": "The top is a saddle that was converged on DFT's forces, with a negative curvature along its mode. DFT relaxations from its two sides gave the structures before and after it. Those could stop at 0.05 eV/Å, so either may be a shelf and no true minimum.", "top_above_the_reactants_eV": {"rev-vdW-DF2": 1.09, "r²SCAN+rVV10": 1.29, "optB88-vdW": 1.11, "RPBE": 0.7, "range": "0.59 eV, 56% of their mean size (0.20 eV without RPBE)"}, "reaction_energy_eV": {"rev-vdW-DF2": -0.12, "r²SCAN+rVV10": -0.13, "optB88-vdW": -0.06, "RPBE": -0.84, "range": "0.78 eV, 271% of their mean size (0.07 eV without RPBE)", "signs": "agree"}, "rates": {"about": "By transition-state theory, at kT/h over the highest in free energy of the top and the two sides, with no tunnelling, diffusion or count of equivalent paths. Where two fragments meet, a constant is per site, and is to be multiplied by both coverages. The adsorbate's atoms vibrate harmonically on a rigid slab, with imaginary modes and those under 50 cm⁻¹ raised to that, which understates the entropy of what is loosely bound.", "°C": [200, 300, 400], "forward": {"rev-vdW-DF2_zero_point_change_to_the_top_eV": 0.02, "rev-vdW-DF2_prefactor_over_the_top_at_300_°C_per_s": "1.3e+14", "log10_rate_constant_per_s": {"rev-vdW-DF2": [2.2, 4.4, 5.9], "r²SCAN+rVV10": [0.1, 2.6, 4.3], "optB88-vdW": [2.0, 4.2, 5.7], "RPBE": [6.3, 7.8, 8.7], "range": [6.2, 5.2, 4.4], "range_without_RPBE": [2.1, 1.8, 1.6]}}, "backward": {"rev-vdW-DF2_zero_point_change_to_the_top_eV": -0.03, "rev-vdW-DF2_prefactor_over_the_top_at_300_°C_per_s": "1.5e+12", "log10_rate_constant_per_s": {"rev-vdW-DF2": [-0.4, 1.8, 3.4], "r²SCAN+rVV10": [-2.7, -0.1, 1.7], "optB88-vdW": [0.0, 2.2, 3.7], "RPBE": [-4.0, -1.2, 0.8], "range": [4.0, 3.4, 2.9], "range_without_RPBE": [2.7, 2.3, 2.0]}}}, "in_rev-vdW-DF2": {"apart": {"Al(CH3CH(CH2)CH3)(iPr-amd)*": "Al to 3 Al; C to 1 Al; N to 1 Al (×2)", "Al(CH3CH(CH2)CH3)*": "Al to 4 Al", "iPr-amd*": "N to 1 Al (×2)"}, "along_the_path": {"before": {"eV_against_the_top_on_the_structures_mesh": -0.2, "parting_Al1–N31_Å": 1.98, "bonded": "Al to 2 Al; N to 1 Al"}, "top": {"eV_against_the_top_on_the_structures_mesh": 0.0, "parting_Al1–N31_Å": 2.78, "bonded": "Al to 2 Al; N to 1 Al (×2)"}, "after": {"eV_against_the_top_on_the_structures_mesh": -0.56, "parting_Al1–N31_Å": 4.47, "bonded": "Al to 4 Al; N to 1 Al (×2)"}}, "at_the_top": {"bonds_to_the_slab_Å": {"Al1–Al(s)": [2.56, 2.59], "N20–Al(s)": [1.97], "N31–Al(s)": [2.09]}, "own_bonds_Å": {"Al1–C2": 2.0, "C2–C5": 1.55, "C5–C7": 1.53, "C5–C11": 1.53, "C15–C19": 1.51, "C19–N20": 1.33, "N20–C21": 1.49, "C21–C23": 1.53, "C21–C27": 1.54, "C19–N31": 1.37, "N31–C32": 1.5, "C32–C34": 1.53, "C32–C38": 1.53}, "bader_charge_e": -1.31, "bader_charges_e": {"Al1": 0.52, "C2": -0.66, "C5": 0.08, "C7": 0.01, "C11": 0.03, "C15": 0.01, "C19": 0.95, "N20": -1.35, "C21": 0.32, "C23": 0.01, "C27": 0.01, "N31": -1.3, "C32": 0.32, "C34": 0.01, "C38": 0.01}, "work_function_eV": {"clean": 3.88, "with_it": 3.3}, "largest_move_of_a_slab_atom_Å": 0.4, "wavenumbers_cm-1": "54i 24 32 51 53 58 65 85 105 106 112 130 149 156 163 179 190 192 209 212 226 238 240 258 270 288 324 344 345 372 392 415 416 438 467 496 498 571 618 627 679 776 794 807 863 893 895 897 901 925 927 929 933 985 991 1002 1011 1027 1086 1105 1112 1124 1133 1148 1153 1160 1181 1261 1287 1302 1302 1308 1334 1338 1341 1349 1351 1358 1360 1365 1370 1387 1402 1416 1418 1420 1426 1429 1431 1435 1439 1444 1445 1450 1451 1468 1487 2778 2854 2885 2893 2904 2920 2922 2930 2931 2935 2962 2965 2969 2981 2983 2990 2994 2999 3000 3005 3007 3013 3014 3014 3016 3162", "structure_Å": "Al1 0.00 0.00 2.24; C2 -0.12 -0.55 4.16; H3 -0.95 -0.03 4.70; H4 0.81 -0.25 4.67; C5 -0.33 -2.07 4.29; H6 0.38 -2.59 3.61; C7 -1.74 -2.48 3.87; H8 -2.49 -2.02 4.55; H9 -1.98 -2.15 2.85; H10 -1.88 -3.57 3.91; C11 -0.03 -2.56 5.71; H12 -0.17 -3.65 5.80; H13 1.00 -2.32 6.01; H14 -0.71 -2.08 6.43; C15 0.08 3.16 4.38; H16 -0.13 2.22 4.91; H17 1.07 3.49 4.67; H18 -0.64 3.92 4.74; C19 -0.02 2.97 2.88; N20 1.03 3.23 2.10; C21 2.36 3.62 2.66; H22 2.96 3.77 1.73; C23 3.07 2.50 3.42; H24 2.65 2.31 4.41; H25 3.02 1.56 2.84; H26 4.13 2.77 3.54; C27 2.43 4.99 3.35; H28 2.16 4.98 4.41; H29 1.78 5.72 2.83; H30 3.46 5.37 3.28; N31 -1.20 2.51 2.35; C32 -2.35 2.49 3.31; H33 -1.95 2.26 4.31; C34 -3.03 3.87 3.38; H35 -2.32 4.68 3.58; H36 -3.53 4.09 2.42; H37 -3.80 3.87 4.16; C38 -3.39 1.40 3.06; H39 -4.09 1.66 2.25; H40 -4.00 1.29 3.97; H41 -2.93 0.43 2.82; Al(s) 1.63 0.24 0.25; Al(s) -1.32 -0.27 0.06; Al(s) 1.02 3.11 0.13; Al(s) -1.59 2.46 0.30"}}, "notes": ["Whatever has over nine atoms other than H is in a wider cell than the rest. Each energy is taken against its own cell's clean slab."], "run_times": ["a search for a fragment's poses with the learned potential PET-MAD (185 atoms): 2,935 s on 16 vCPUs (Intel Xeon).", "a search for a step's saddles with the learned potential PET-MAD (185 atoms): 12,092 s on 16 vCPUs (Intel Xeon).", "rev-vdW-DF2 search for a saddle and its ends in our DFT code, with the learned potential PET-MAD choosing the steps (185 atoms): 2,082 s on 16 vCPUs (Intel Xeon).", "rev-vdW-DF2 relaxation of a slab in our DFT code (144 atoms): 128 s on 16 vCPUs (Intel Xeon).", "rev-vdW-DF2 single point on a slab in our DFT code, with a search for lower electronic states, 2 runs (144 atoms): 99 to 707 s each on 16 vCPUs (AMD EPYC, Intel Xeon).", "r²SCAN+rVV10 single point on a slab in our DFT code, with a search for lower electronic states, 2 runs (144 to 185 atoms): 292 to 380 s each on 16 vCPUs (AMD EPYC, Intel Xeon).", "optB88-vdW single point on a slab in our DFT code, with a search for lower electronic states, 2 runs (144 to 185 atoms): 102 to 130 s each on 16 vCPUs (AMD EPYC).", "RPBE single point on a slab in our DFT code, with a search for lower electronic states, 2 runs (144 to 185 atoms): 76 to 91 s each on 16 vCPUs (AMD EPYC).", "searches for saddles and their ends with a learned potential, and not DFT (185 atoms): 13 s on one shared H100.", "a run of our DFT code that needed more memory (185 atoms): 542 s on 16 vCPUs (Intel Xeon).", "rev-vdW-DF2 single point on a slab in our DFT code, with a search for lower electronic states (185 atoms): 255 s on 32 vCPUs (AMD EPYC).", "rev-vdW-DF2 force constants of an adsorbate by finite differences in our DFT code, 7 runs (185 atoms): 1,204 to 2,319 s each on 16 vCPUs (AMD EPYC, Intel Xeon)."]}